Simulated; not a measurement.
{"formula": "AgAlO2", "space_group": "P6_3/mmc", "property": "point defect", "of": {"defect": "interstitial Al"}, "method": {"name": "DD-RSH-CAM supercell at one k-point, with the atoms held where r²SCAN left them after a search in PBEsol, and corrected for its size", "program": "VASP 6.6.1, with our DFT code for the band gap and the permittivities, and pydefect 0.10.1 for the correction", "known_error": "This sort of defect wasn't checked systematically, but donors' levels deeper than 0.1 eV were 0.4 eV from measured ones on average, and anion vacancies' 0.2 eV."}, "notes": ["Charges from +3 to −1 were calculated, in a supercell of 96 atoms whose images lie 10.0 Å apart. There, at one mean-value k-point, away from Γ, VASP relaxed twelve defect structures with PBEsol, and then, with r²SCAN, the best at each charge that the defect held. A relaxation stops, often at its first step in the second functional, once it is predicted to gain under 4 meV more in the first or 8 meV in the second, and that gain is counted. One that runs out of steps may have up to 50 meV left. The size correction (after Kumagai and Oba) uses a static permittivity of 8.1 to 11.0 by axis.", "Only its likeliest places were calculated, so a lower one may have been missed.", "The remaining notes are on the crystal's structure and ground state.", "r²SCAN puts Cu's and Ag's filled d levels too high, so such a compound's gap is typically 0.8 to 1.5 eV too narrow, and can close."], "caution": "Some of these results are doubtful; see the notes after them.", "values": {"stable_charges": null, "transition_levels": null}, "structure": {"cell": {"a": 2.88, "c": 12.26}, "sites": [["Ag", "2c", "1/3", "2/3", 0.25], ["Al", "2a", 0, 0, 0], ["O", "4f", "1/3", "2/3", 0.0779]], "relaxed_in": "r²SCAN", "starting_structure": "a measured one from the Crystallography Open Database"}, "ground_state": {"method": "r²SCAN", "program": "our DFT code", "energy_above_hull_meV_per_atom": 0, "magnetic_order": "none"}, "notes_on_the_results": {"notes": ["VASP then ran DD-RSH-CAM on five of the defect's structures and on the perfect cell, with the atoms held. Those are the states that were stable in r²SCAN or might become so, and the hybrid hasn't tested any other charge. The valence-band top is the perfect cell's highest level, moved by r²SCAN's step from its k-point to the true top, and the gap of 3.5 eV is DD-RSH-CAM's by our DFT code. DD-RSH-CAM's share of exact exchange falls from 100% at short range to 19% at long range, which is the inverse of the crystal's electronic permittivity, and is half way between at 0.3 Å.", "Its levels in DD-RSH-CAM aren't settled, since at a charge of 0 and −1 a carrier has a wide orbital, which in so small a cell gains up to 0.3 eV too much by exchange with itself.", "Counting from the valence-band top, the study from r²SCAN's energies, in HSE06's gap of 2.8 eV, has (+3/+2) at 0.91 eV; (+2/+1) at 1.38 eV; (+1/0) not settled. That puts (+3/+2) 1.93 eV and (+2/+1) 1.46 eV below HSE06's conduction-band bottom.", "These further numbers aren't settled. By DD-RSH-CAM's own states, at +3, +2, +1, 0 and −1, (+3/+2) lies 0.93 eV above the valence-band top, (+2/+1) lies 1.54 eV above the valence-band top, (+1/0) lies 0.40 eV below the conduction-band bottom and (0/−1) lies 0.10 eV below the conduction-band bottom. The energy of so spread an electron depends on the cell. At its one k-point, the perfect crystal's lowest empty level lies 0.46 eV above the conduction-band bottom, and the electron gains up to 0.33 eV by exchange with itself."]}, "run_times": {"this_property": ["Our DFT code, r²SCAN DFPT permittivity and Born charges with their ground state (8 atoms, 300 k-points, further k-points of its own for the field's response): 9 s on 16 vCPUs (AMD EPYC).", "Our DFT code, RPA@r²SCAN dielectric matrix at one q-point with its ground state (8 atoms, 9 k-points, 790 empty bands, 150 eV screening cutoff): 6 s on 4 vCPUs (AMD EPYC).", "Our DFT code, DD-RSH-CAM single point (8 atoms, 128 k-points): 12 s on 16 vCPUs (AMD EPYC).", "Our DFT code, DD-RSH-CAM's screened stand-in single point with band energies (8 atoms, 128 k-points, bands at 2 k-points): 24 s on 16 vCPUs (AMD EPYC).", "Our DFT code, r²SCAN single point (8 atoms, 128 k-points): 5 s on 4 vCPUs (AMD EPYC).", "Our DFT code, HSE06 single point with band energies (8 atoms, 128 k-points, bands at 2 k-points): 14 s on 16 vCPUs (AMD EPYC).", "Our DFT code, r²SCAN single point with band energies (8 atoms, 300 k-points, bands at 4 k-points): 5 s on 4 vCPUs (AMD EPYC).", "Our DFT code, r²SCAN DFPT Γ-point phonons, permittivity and Born charges with their ground state (8 atoms, 300 k-points, further k-points of its own for the field's response): 13 s on 16 vCPUs (AMD EPYC).", "pydefect, finite-size charge corrections, 19 runs: 2 to 3 s each on 4 vCPUs, summing to 43 s.", "Its runs, timed or not, include those on the perfect crystal, and the semilocal search for the defect's structures."]}}